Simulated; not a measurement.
{"formula": "Sc4In2O", "space_group": "I4/mmm", "property": "electric field gradients and quadrupole couplings", "method": {"name": "r²SCAN", "program": "dft", "known_error": "In our tests on 74 crystals, 83 quadrupole couplings of various elements lay typically 10% from the measured ones, and within 25% four times in five, though small ones can be far off."}, "notes": ["The gradients are for atoms at rest. Vzz is the tensor's principal value of largest size. A coupling is the size of eQVzz/h, for the isotope's tabulated quadrupole moment Q (Stone, IAEA, INDC(NDS)-0833, 2021). A site's number counts its element's sites in the structure's order.", "Spin–orbit coupling is left out, which can move the gradients at and beside In. In our tests it moved some heavy elements' by next to nothing, and Bi's in Bi₂Se₃ by over half."], "caution": "Some of these results are doubtful; see the notes after them.", "structure": {"cell": {"a": 4.329, "c": 15.281}, "sites": [["Sc", "4c", 0, 0.5, 0], ["Sc", "4e", 0, 0, 0.1609], ["In", "4e", 0, 0, 0.3588], ["O", "2a", 0, 0, 0]], "relaxed_in": "r²SCAN", "starting_structure": "a calculated one from the Alexandria database"}, "values": {"sites": {"Sc1": {"Vzz_1e21_V_per_m2": -2.18, "asymmetry": 0.52, "isotope": "45Sc", "quadrupole_coupling_size_MHz": 11.6, "highest_NQR_line_MHz": 2.41}, "Sc2": {"Vzz_1e21_V_per_m2": 0.66, "asymmetry": 0.0, "isotope": "45Sc", "quadrupole_coupling_size_MHz": 3.52, "highest_NQR_line_MHz": 0.753}, "In": {"Vzz_1e21_V_per_m2": -2.42, "asymmetry": 0.0, "Vzz_axis": "along c (towards a neighbouring Sc)", "isotope": "115In", "quadrupole_coupling_size_MHz": 45.1, "highest_NQR_line_MHz": 7.51}, "O": {"Vzz_1e21_V_per_m2": 2.91, "asymmetry": 0.0, "isotope": "17O", "quadrupole_coupling_size_MHz": 1.8, "highest_NQR_line_MHz": 0.541}}}, "ground_state": {"method": "r²SCAN", "program": "dft", "energy_above_hull_meV_per_atom": 54, "magnetic_order": "none"}, "notes_on_the_results": {"notes": ["By Löwdin's projections, In's p orbital along the axis of Vzz holds 1.02 electrons, and the two across it 0.97 each on average. These counts move charge from anions to cations, so they compare only between sites with like neighbours, and to about 0.03 electron. In our tests an imbalance of under 0.2 electron followed the gradient poorly.", "At Sc1, Sc2 and O, a coarser mesh of k-points may change the gradient by up to a quarter, or by 0.04 × 10²¹ V/m² where it is small.", "The remaining notes are on the crystal's structure and ground state.", "The ground state's bands, in r²SCAN, touch or overlap only slightly, and that functional can close a real gap."]}, "run_times": {"this_property": ["r²SCAN single point with electric field gradients (7 atoms, 3,087 k-points): 9 s on 16 vCPUs (AMD EPYC).", "r²SCAN single point with electric field gradients (7 atoms, 1,728 k-points): 21 s on 4 vCPUs (AMD EPYC).", "r²SCAN single point (7 atoms, 800 k-points): 18 s on 4 vCPUs (AMD EPYC).", "Together these used 5.0 vCPU-minutes."]}}